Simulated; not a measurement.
{"formula": "CrP2", "space_group": "C2/m", "property": "vacancy", "of": {"defect": "P vacancy", "site": ["P", "4i", 0.3985, 0, 0.0963], "charge": 0}, "method": {"name": "r²SCAN supercell, relaxed in a fixed cell", "program": "dft", "known_error": "In 25 pure metals the vacancy's energy was 0.3 eV from the measured one on average and up to 1.1 eV off; no alloy or metallic compound was checked, and of magnetic compounds only two oxides, whose O vacancies were 0.3 and 0.9 eV too high."}, "notes": ["It is in a supercell of 60 atoms that repeats every 9.7 Å.", "In the compound the chemical potential of P is at most its element's, and wherever it is lower, the vacancy costs less by as much.", "An element's sites are numbered in the order in which the structure lists them.", "The remaining notes are on the crystal's structure and ground state.", "The measured crystal that matches it was made under high pressure, and may be only metastable at normal pressure.", "A real form can lie above another if it is made at high pressure or temperature. DFT can also misrank two forms, as r²SCAN puts rutile above anatase, and hcp Co above bcc.", "r²SCAN puts the magnetic metals Cr, Fe and Co too low in energy beside many of their compounds, so one that has been made can seem unstable, most of all where that element is among its competing phases."], "caution": "Some of these results are doubtful; see the notes after them.", "values": {"formation_energy_with_its_atom_put_in_its_element_eV": 1.47, "the_same_with_no_atom_moved_eV": 1.91, "element_as": "black P (space group Cmce; measured enthalpies usually start from red P or else from white P, which lies higher)", "change_of_net_moment_muB": null}, "structure": {"cell": {"a": 8.132, "b": 3.008, "c": 7.054, "beta": 119.44}, "sites": [["Cr", "4i", 0.1578, 0, 0.2047], ["P", "4i", 0.1447, 0, 0.5289], ["P", "4i", 0.3985, 0, 0.0963]], "relaxed_in": "r²SCAN", "starting_structure": "a measured one from the Crystallography Open Database"}, "ground_state": {"method": "r²SCAN", "program": "dft", "energy_above_hull_meV_per_atom": 79, "magnetic_order": "none"}, "notes_on_the_results": {"notes": ["Of the sites that DFT relaxed, the cheapest is P2.", "Relaxing moves the nearest atoms: 5 Cr by 0.07 Å outwards on average; 3 P by 0.08 Å inwards on average.", "Some of its spins oppose each other, with up to 1.0 μB on one atom.", "A learned potential (PET-OMat) gave DFT its first guesses, and found no other low minimum by pushing the atoms around this vacancy. Also relaxed: P1, 0.14 eV higher (its largest move is P's 0.21 Å).", "It came out with a moment of 2.7 μB, which isn't settled, since r²SCAN gives false moments to some non-magnetic metals.", "The remaining notes are on the crystal's structure and ground state.", "Another structure of this formula, one built by analogy with a form of CrSb₂, in space group Pnnm, lies 68 meV per atom below the crystal."]}, "run_times": {"this_property": ["The learned potential PET-OMat, relaxations of a supercell with a vacancy (59 atoms, 2 defect positions): 36 s on 16 vCPUs (Intel Xeon).", "r²SCAN relaxation in a fixed cell, 5 runs (3×3×3 k-mesh): from 43 s (60 atoms, 4 steps) to 3.3 min (59 atoms, spin-polarised, 5 steps) on 16 vCPUs (Intel Xeon), summing to 8.9 min.", "r²SCAN single point, 11 runs: from 21 s (6 atoms, 2,160 k-points) to 8.6 min (59 atoms, 216 k-points, spin-polarised) on 16 vCPUs, summing to 29 min.", "r²SCAN single point (6 atoms, 270 k-points): 11 s on 4 vCPUs (Intel Xeon).", "Together these used 10 vCPU-hours.", "Its runs, timed or not, include those on the perfect crystal, but not any shared ones behind its element's energy."]}}